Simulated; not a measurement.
{"property": "capture of carriers at a defect's level", "host": "zinc-blende GaAs", "formula": "GaAs", "space_group": "F-43m", "defect": "Mg on a site of Ga next to a vacancy of Ga", "symbol": "Mg_Ga–v_Ga", "level": "(0/-1)", "method": "Every value is calculated by DFT, and not measured, in our plane-wave PAW DFT code. Each is under its method's name: the screened hybrid HSE06; DD-r²SCAN, which is r²SCAN with a share of 1/ε∞ = 0.086 of unscreened exact exchange; the middle-range hybrid HISS; or plain r²SCAN, whose gap is too narrow. The cell has 216 sites, on r²SCAN's lattice, with one mean-value k-point and smooth cutoffs centred on 300 eV (HSE06 and HISS) and 360 eV (DD-r²SCAN and r²SCAN). The defect's runs and the band edges take large frozen cores for As. Each charge's start came from a search of many sites, shapes and spins in r²SCAN and HSE06, on an earlier build. HSE06 relaxed those starts. To find two states that a downhill path joins, one charge's structure is then given the other charge and relaxed. Each method relaxed both states at those spins, and followed each along the line through the minima, with closed shells kept unpolarised. Lower electronic states were searched for at both minima's structures, and not at the other points. The points take a looser SCF tolerance than the default, which moved a test's energy by under 0.2 meV. Where the carrier leaves its orbital on the defect, the difference of the two curves is extended as a straight line. Levels have Kumagai and Oba's correction (Phys. Rev. B 89, 195205), and count from that method's own band edges. The ions beyond the cell are added, as a second vibration that a point charge displaces, to the relaxation energies, Huang–Rhys factors, light, barriers and cross-sections. Cross-sections follow Alkauskas, Yan and Van de Walle (Phys. Rev. B 90, 075202), on each method's anharmonic curves. All take HSE06's electron–phonon coupling with the bands within 26 meV of the edge, uncorrected for the cell's charge, and a point charge's Sommerfeld factor at HSE06's harmonic mean mass. That analysis is by our own code. There is no spin–orbit coupling, dispersion term, vibrational entropy or narrowing of the gap by vibrations.", "lab_check": {"result": "This kind missed most of the marks that were set before it was compared with measurements. Only its levels passed. The figures are HSE06's, mostly for Si, Ge and GaN, and no gate oxide or silicon nitride was checked.", "levels": "Passed in HSE06 and DD-r²SCAN, and missed in the other two. 55 of 57 were found, and missed by 0.13 eV on average (10% of the gap), and by up to 0.67. DD-r²SCAN's missed by 0.13, HISS's by 0.18 and r²SCAN's by 0.28. Differences within a host missed by 0.14 eV, which is 90% of their mean size, though those over 0.2 eV had the right sign in 93% of pairs. The only three in oxides (Ga₂O₃ and ZnO) were all about 0.4 eV too shallow (34 to 71% of their depth). HSE06's gaps of GaN and AlN are 8% too narrow, and the other hybrids' 5 to 16% too wide. Oxides' gaps may be further off.", "relaxation_energies": "Missed. 20 were too large by 0.17 eV on average (53% of the measured mean), as an offset and not a factor, and the other hybrids' were larger still. In GaN about 0.07 eV of that comes from how the measured ones are defined. Changes within a host were good to 28%, and those over 0.1 eV had the right sign in 96% of pairs. Ten phonon energies were 37% too low, largely as they leave out the ions beyond the cell.", "light": "Missed. All 16 energies were too low, by 0.45 eV on average (17%; DD-r²SCAN's missed by 12% and HISS's by 11%) and by up to 1.3 in ZnO, though changes over 0.2 eV within a host all had the right sign. Ten widths in GaN were within 11% on average, but their order was unreliable.", "cross_sections": "Missed badly. 30 of 44 got a value. The 16 that release under three times their relaxation energy were off by a median factor of 10, and by up to 10⁵. The other 14 were off by a median factor of about 6,000, and by up to 10¹⁰ or more, nearly all too low, as were all 7 at attractive centres.", "barriers": "Missed. The cross-sections' own had a value for only 11, which missed by 0.02 eV on average, or as much as their size. Of the 16 classical barriers on the curves, 8 were under 0.1 eV, and the rest were 0.12 to 2.3 eV. So a high barrier or a small cross-section here doesn't show that the real capture is slow."}, "known_error": "A random sample, of 69 levels of 25 defects, was repeated in HSE06 in a cell about twice as large, at one k-point. In gaps over 2 eV the levels moved by 0.3% of the gap on average, the relaxation energies by 1.5% of their mean and the barriers by 5% of theirs. In narrower gaps those were 1.3%, 7% and 27%, the last mostly in a few cases. Cross-sections typically moved under twofold, but at worst by over 10⁵ (in Ge). By the later, fuller set of those repeats, about one in nine distances between the minima, and one in seven Huang–Rhys factors, moved by 10% or more. Searching 26 crossings in all coordinates changed their barriers by about 20% of their mean, and lowered 5 by over 0.1 eV. In a small cell, VASP's HSE06 repeated 172 sums of the two relaxation energies to 0.3% of their mean in the wider gaps, and to 0.5% in the narrower. In one more it ended in another electronic state, and was 55% higher. A barrier that rests on an extended curve is rough. Searching 61 defects again, with three times the random moves, found a lower state at 7 of their 183 stable charges (4%).", "definitions": "Q is the mass-weighted distance along the straight line from the higher charge's minimum (x = 0) to the lower's (x = 1). A charge's relaxation energy is its energy at the other's structure above its own minimum. Its phonon energy is from the cell's curvature along Q about that minimum, and its Huang–Rhys factor counts the phonons in its relaxation. A barrier on the curves is the least classical energy at which the two states meet, with the carrier at its band's edge. Tunnelling or a crossing off the line can make a real activation energy far lower, and a repulsive centre's field adds to it. Marcus's is (released − λ)²/4λ, for the mean relaxation energy λ, where the two are within twofold. A capture is inverted if it releases more than the final charge's relaxation energy. Light's energies are vertical ones, between the level and that band's edge. They're given where they lie in the gap and both charges keep the carrier on the defect, and don't show that it glows. A width is at half height, for a Gaussian. It takes one vibration along the line for all those in the cell, and so is narrower than they would give wherever soft and stiff ones both take part. A cross-section is for direct capture by many phonons alone, into one final structure, and is the coefficient over √(3kT/m), with the density-of-states mass. It leaves out capture through excited or hydrogen-like states, other vibrations, Auger capture and light, so a real one can be far larger. The carrier is taken to be in its band, though many oxides trap holes by themselves. A host's atom between the sites, with an empty site beside it, has sometimes just swung aside by about 1 Å, with its bonds whole. A small v is a vacancy.", "notes_with_values_in_HSE06_unless_they_name_another_method": ["Some of these results are doubtful; see the notes after them."], "band_gap_eV": {"HSE06": 1.35, "DD-r²SCAN": 1.35, "HISS": 1.72, "r²SCAN": 0.96}, "level_above_valence_band_eV": {"HSE06": 0.57, "DD-r²SCAN": 0.43, "HISS": 0.76, "r²SCAN": 0.17}, "distance_between_the_minima_u½Å": {"HSE06": 12.02, "DD-r²SCAN": 12.25, "HISS": 12.77, "r²SCAN": 11.97}, "longest_move_of_an_atom_Å": {"HSE06": 0.97, "DD-r²SCAN": 1.02, "HISS": 1.04, "r²SCAN": 1.04}, "part_of_each_relaxation_energy_from_ions_beyond_the_cell_eV": 0.01, "states": [{"charge": 0, "net_spin_μB": 0, "structure_in_HSE06": "One As lies 0.99 Å from a 4-fold site of Ga, with 3 As at 2.52 to 3.12 Å and 1 Ga at 2.70 Å. One Mg lies on a 4-fold site of Ga, with 3 As at 2.52 to 2.55 Å. A 4-fold site of As is empty, 1.64 Å from the As and 2.38 Å from the Mg. Those two atoms are 3.39 Å apart.", "relaxation_is_a_rough_one_from_an_extended_curve_in": "DD-r²SCAN and r²SCAN", "relaxation_energy_eV": {"HSE06": 0.58, "DD-r²SCAN": 0.64, "HISS": 0.87, "r²SCAN": 0.32}, "phonon_energy_meV": {"HSE06": 16, "DD-r²SCAN": 16, "HISS": 18, "r²SCAN": 14}, "Huang_Rhys_factor": {"HSE06": 35.0, "DD-r²SCAN": 39.0, "HISS": 48.0, "r²SCAN": 22.0}}, {"charge": -1, "net_spin_μB": 1, "structure_in_HSE06": "One Mg lies 0.36 Å from a 4-fold site of Ga, with 4 As at 2.54 to 2.80 Å. A 4-fold site of Ga is empty, 3.65 Å from the Mg. Of the host's other atoms, these have drawn together: As–As from 4.01 to 2.70 Å.", "relaxation_energy_eV": {"HSE06": 0.68, "DD-r²SCAN": 0.79, "HISS": 0.78, "r²SCAN": 0.78}, "phonon_energy_meV": {"HSE06": 19, "DD-r²SCAN": 19, "HISS": 19, "r²SCAN": 19}, "Huang_Rhys_factor": {"HSE06": 36.0, "DD-r²SCAN": 41.0, "HISS": 40.0, "r²SCAN": 41.0}}], "electron_capture": {"reaction": "Mg_Ga–v_Ga(0) + e⁻ → Mg_Ga–v_Ga(-1)", "centre": "neutral", "energy_released_eV": {"HSE06": 0.78, "DD-r²SCAN": 0.91, "HISS": 0.96, "r²SCAN": 0.79}, "barrier_on_the_curves_eV": {"HSE06": 0.05, "DD-r²SCAN": 0.07, "HISS": 0.18, "r²SCAN": 0.0}, "Marcus's_barrier_eV": {"HSE06": 0.01, "DD-r²SCAN": 0.01, "HISS": 0.01}, "emitted_light_eV": {"HSE06": 0.1, "DD-r²SCAN": 0.13, "HISS": 0.18}, "its_width_at_0_K_eV": {"DD-r²SCAN": 0.09, "HISS": 0.09}, "doubts_on_the_cross_section": "In HSE06, DD-r²SCAN and HISS the curves cross close to the minimum at which the coupling was taken, where a coupling that is linear in the move vanishes, so the cross-section may be off tenfold or more, mostly by being too small.", "direct_multiphonon_cross_section_at_300_K_cm²": {"HSE06": 5.8e-17, "DD-r²SCAN": 3.5e-17, "HISS": 4e-18}, "its_range_among_the_hybrids_in_decades": 1.2, "in_HSE06": {"coupling_eV_per_u½Å": 0.0068, "coupling_taken_at": "Mg_Ga–v_Ga(0)", "Sommerfeld_factor_at_300_K": 1.0, "coefficient_at_300_K_cm³_per_s": 2.7e-09, "cross_section_cm²": {"150 K": 3.6e-17, "450 K": 7.2e-17}, "its_activation_energy_near_300_K_eV": 0.02}}, "hole_capture": {"reaction": "Mg_Ga–v_Ga(-1) + h⁺ → Mg_Ga–v_Ga(0)", "centre": "attractive", "energy_released_eV": {"HSE06": 0.57, "DD-r²SCAN": 0.43, "HISS": 0.76, "r²SCAN": 0.17}, "barrier_rests_on_an_extended_curve_in": "HSE06, DD-r²SCAN, HISS and r²SCAN", "barrier_on_the_curves_eV": {"HSE06": 0.06, "DD-r²SCAN": 0.1, "HISS": 0.12, "r²SCAN": "0.1 to 0.2, by where the extension begins"}, "Marcus's_barrier_eV": {"HSE06": 0.0, "DD-r²SCAN": 0.03, "HISS": 0.0}, "absorbed_light_that_frees_the_carrier_eV": {"HSE06": 1.25, "DD-r²SCAN": 1.22, "HISS": 1.53, "r²SCAN": 0.95}, "doubts_on_the_cross_section": "A value over 7.3e-14 cm² passes what s-wave scattering allows at 300 K, so it only shows that the capture is very fast.", "direct_multiphonon_cross_section_at_300_K_cm²": {"HSE06": 8.8e-14, "DD-r²SCAN": 2e-14, "HISS": 6.7e-15}, "its_range_among_the_hybrids_in_decades": 1.1, "in_HSE06": {"coupling_eV_per_u½Å": 0.01, "coupling_taken_at": "Mg_Ga–v_Ga(0)", "Sommerfeld_factor_at_300_K": 4.5, "coefficient_at_300_K_cm³_per_s": 1.3e-06, "cross_section_cm²": {"150 K": 2.2e-14, "450 K": 1.1e-13}, "its_activation_energy_near_300_K_eV": 0.03}}, "agreement_between_methods": {"the_level_lies": {"in the gap's lower half": "HSE06, DD-r²SCAN, HISS and r²SCAN"}, "the_lower_barrier_on_the_curves_is": {"neither, within 0.05 eV or both too high": "HSE06 and DD-r²SCAN", "the hole's": "HISS"}, "the_electron's_capture_is": {"inverted": "HSE06, DD-r²SCAN, HISS and r²SCAN"}, "the_hole's_capture_is": {"not inverted": "HSE06, DD-r²SCAN, HISS and r²SCAN"}, "range_of_λ_among_the_hybrids_as_percent_of_its_mean": 27}, "atoms_in_HSE06": {"orbital_that_takes_the_carrier": "By Löwdin's projections at x = 0.44 and one k-point, which can make like atoms differ, it has 27% on As3 (mostly p), 18% on As1 (mostly p) and 13% on Ga2 (mostly p), and 13% on the half of the atoms that is furthest from the defect.", "bonds_and_near_distances_that_change_most_Å_from_0_to_-1": ["Ga2–As1 4.003 → 2.528", "As1–As3 2.521 → 3.634", "As1–Mg1 3.389 → 2.804", "As1–Ga1 2.696 → 2.493", "As5–As1 2.537 → 2.698", "As5–Ga3 2.569 → 2.708"], "columns": "atom | place at x = 0, in Å from the defect's middle | move to x = 1, in Å | moments at x = 0 and 1, in μB | Bader charges likewise", "nearest_atoms": ["As1 | 1.31 0.04 -0.89 | -0.66 -0.70 0.13 | 0.00 0.04 | -0.20 -0.67", "Mg1 | -1.34 0.69 1.11 | 0.21 -0.03 -0.17 | 0.00 0.00 | 1.54 1.56", "Ga1 | 1.69 -1.87 0.97 | -0.17 -0.27 0.07 | 0.00 0.00 | 0.65 0.75", "As2 | -2.80 2.15 -0.34 | 0.01 -0.01 0.03 | 0.00 0.00 | -1.11 -1.08", "As3 | 2.81 1.92 -0.14 | 0.07 0.23 -0.04 | 0.00 0.50 | -0.57 -0.59", "As4 | 0.10 2.08 2.65 | -0.01 0.04 -0.03 | 0.00 0.00 | -1.09 -1.06", "As5 | 2.77 -0.75 -2.81 | -0.23 -0.02 0.12 | 0.00 0.01 | -0.56 -0.52", "As6 | -2.80 -0.77 2.60 | 0.09 0.06 -0.06 | 0.00 0.00 | -1.08 -1.02", "Ga2 | -1.70 -2.39 -1.91 | 0.49 0.29 0.22 | 0.00 0.02 | 0.73 0.75", "As7 | 0.17 2.06 -2.98 | 0.03 -0.05 0.09 | 0.00 0.02 | -0.71 -0.70", "Ga3 | 4.17 0.74 -4.37 | -0.07 0.01 0.06 | 0.00 0.00 | 0.81 0.78"]}, "curves_in_HSE06": {"columns": "x | Q in u½Å | the cell's energy in eV above its own minimum, of Mg_Ga–v_Ga(0) | of Mg_Ga–v_Ga(-1). Brackets mark a point that the curve leaves out, as one charge's electrons are changing their state there or before it, and a dash one that wasn't obtained.", "points": ["-0.55 | -6.60 | 2.664 | (3.589)", "-0.44 | -5.26 | 1.455 | 2.363", "-0.32 | -3.80 | 0.646 | 1.516", "-0.20 | -2.43 | 0.228 | 1.042", "0.00 | 0.00 | 0.000 | 0.660", "0.11 | 1.34 | 0.046 | 0.581", "0.22 | 2.67 | 0.158 | 0.528", "0.33 | 4.01 | 0.299 | 0.475", "0.44 | 5.34 | 0.438 | 0.417", "0.56 | 6.68 | 0.545 | 0.347", "0.67 | 8.02 | 0.600 | 0.259", "0.78 | 9.35 | (0.599) | 0.153", "0.89 | 10.69 | (0.568) | 0.050", "1.00 | 12.02 | (0.561) | 0.000", "1.20 | 14.42 | (0.917) | 0.320", "1.26 | 15.16 | (1.231) | 0.629", "1.36 | 16.33 | (2.066) | 1.460", "1.44 | 17.34 | (3.285) | 2.677"]}, "repeats": {"HSE06_in_64_sites_at_one_k_point": {"note": "An atom ended 0.9 Å from its start.", "level_above_valence_band_eV": 1.11, "distance_u½Å": 17.42, "relaxation_energies_eV": [1.05, 0.37], "barriers_eV": {"electron": 0.1, "hole": 0.02}}, "HSE06_in_440_sites_at_one_k_point": {"note": "A relaxation energy is a rough one, from an extended curve.", "level_above_valence_band_eV": 0.58, "distance_u½Å": 12.46, "relaxation_energies_eV": [0.65, 0.63], "barriers_eV": {"electron": 0.09, "hole": 0.03}, "cross_sections_at_300_K_cm²": {"electron": 1.2e-16, "hole": 4.4e-13}}}, "host_crystal": {"primitive_cell_Å": ["2.8340 -2.8341 0.0000", "-2.8340 0.0000 -2.8340", "2.8340 2.8341 0.0000"], "supercell_matrix": [[3, 6, 3], [3, 0, 3], [3, 0, -3]], "nearest_image_Å": 17, "means_over_directions_in_r²SCAN": {"optical_permittivity": 11.67, "static_permittivity": 13.6, "mean_longitudinal_optical_phonon_meV": 36}, "masses_of_one_band_and_valley_in_HSE06": {"electron": {"density_of_states": 0.061, "harmonic_mean": 0.061}, "hole": {"density_of_states": 0.58, "harmonic_mean": 0.13}}}, "notes_on_the_results": {"notes_with_values_in_HSE06_unless_they_name_another_method": ["The search for starts, in HSE06 or r²SCAN, met a state well under its own lowest Mg_Ga–v_Ga(0), at this charge or another, in which the host had rearranged further or another defect had formed. That state wasn't taken as a start.", "At the other charge's structure Mg_Ga–v_Ga(0) has a lower electronic state than the one whose values are given: by 0.05 eV in HSE06 (net spin 0 μB) and 0.14 eV in HISS (net spin 0 μB).", "In Mg_Ga–v_Ga(0) an atom has taken another's site.", "Mg_Ga–v_Ga(-1) is never the lowest charge (a negative U), by at least 0.03 eV: 0 and -2 are equal at 0.49 eV from the valence band's edge.", "The search for starts, in HSE06 or r²SCAN, met a state a little under its own lowest Mg_Ga–v_Ga(-1), at this charge or another, in which the host had rearranged further or another defect had formed. That state wasn't taken as a start.", "When the lowest Mg_Ga–v_Ga(0) was given an electron, it relaxed to a state 0.34 eV above the lowest Mg_Ga–v_Ga(-1).", "In HSE06 the relaxation energy of Mg_Ga–v_Ga(0) is from a calculated point that the curves leave out, where the carrier has partly spread. The extended curve passes above it, at 0.73 eV, since the spreading lowers that point and the extension can overshoot, so the hole's barrier is rough.", "In HSE06, DD-r²SCAN, HISS and r²SCAN an atom moves by over 0.6 Å, so one straight vibration describes the change only roughly.", "In HISS the relaxation energy of Mg_Ga–v_Ga(0) is from a calculated point that the curves leave out, where the carrier has partly spread. The extended curve passes above it, at 0.97 eV, since the spreading lowers that point and the extension can overshoot, so the hole's barrier is rough.", "In this host bonds that should be equal can come out slightly unequal. "]}, "run_times": ["HSE06 relaxation and search for lower electronic states in our DFT code, 4 runs (215 atoms): 27 to 42 s each on one H100.", "HSE06 in our DFT code: both charges' relaxations, the points of both curves, and the searches for lower electronic states, 3 runs (63 to 439 atoms): 98 to 1,213 s each on one H100.", "HSE06 relaxation of the perfect supercell, and band edges in the primitive cell, in our DFT code (216 atoms): 13 s on one H200.", "HSE06 electron–phonon couplings with the band edges in our DFT code, 2 runs (215 to 439 atoms): 166 to 336 s each on one H100.", "DD-r²SCAN in our DFT code: both charges' relaxations, the points of both curves, and the searches for lower electronic states (215 atoms): 425 s on one H100.", "DD-r²SCAN relaxation of the perfect supercell, and band edges in the primitive cell, in our DFT code (216 atoms): 17 s on one H100.", "HISS in our DFT code: both charges' relaxations, the points of both curves, and the searches for lower electronic states (215 atoms): 378 s on one H100.", "HISS relaxation of the perfect supercell, and band edges in the primitive cell, in our DFT code (216 atoms): 24 s on one H100.", "r²SCAN in our DFT code: both charges' relaxations, the points of both curves, and the searches for lower electronic states (215 atoms): 3,161 s on 32 vCPUs (AMD EPYC 9755).", "r²SCAN relaxation of the perfect supercell, and band edges in the primitive cell, in our DFT code (216 atoms): 34 s on 32 vCPUs (AMD EPYC).", "HSE06 relaxation of the perfect supercell, and band edges in the primitive cell, in our DFT code, 2 runs (64 to 440 atoms): 10 to 25 s each on one H100."]}